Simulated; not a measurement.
{"formula": "Mg4SiTe6", "space_group": "Cc", "property": "refractive index and optical absorption", "method": {"name": "r²SCAN+rVV10 by independent particles, moved to HSE06's gap, without excitons, local fields, phonons or spin–orbit coupling", "program": "dft", "known_error": "In our tests on 54 crystals with direct gaps over 1.2 eV, it missed the refractive index measured below the gap by 3% on average, while Abbe numbers were about a quarter too high, and absorption near the edge was often only half the measured."}, "notes": ["If p, d or f levels of Te form a band edge, spin–orbit coupling mixes them, which can brighten a weak or forbidden transition, though not one that parity forbids, and can shrink the spread between polarisations.", "The onsets share the error of HSE06's gap. In our tests on 150 semiconductors to which it gave 1 to 4 eV, HSE06 missed the measured gap by 0.3 eV on average, and was up to about 1 eV too narrow in ionic ones.", "The remaining notes are on the crystal's structure and ground state.", "Without spin–orbit coupling, a narrow gap in r²SCAN+rVV10 of a compound of Sb, Te, Hg or Tl can be too wide as well as too narrow."], "caution": "Some of these results are doubtful; see the notes after them.", "structure": {"cell": {"a": 13.75, "b": 7.857, "c": 13.741, "beta": 110.07}, "sites": [["Mg", "4a", 0, 0.0791, 0], ["Mg", "4a", 0.1338, 0.3113, 0.3464], ["Mg", "4a", 0.3215, 0.3928, 0.694], ["Mg", "4a", 0.3467, 0.11, 0.009], ["Si", "4a", 0.0699, 0.2255, 0.7559], ["Te", "4a", 0.1153, 0.48, 0.6715], ["Te", "4a", 0.1414, 0.0342, 0.2049], ["Te", "4a", 0.1472, 0.276, 0.9461], ["Te", "4a", 0.3233, 0.2454, 0.5078], ["Te", "4a", 0.3785, 0.2577, 0.2059], ["Te", "4a", 0.4504, 0.2703, 0.8877]], "relaxed_in": "r²SCAN+rVV10", "starting_structure": "a calculated one from the Alexandria database"}, "values": {"refractive_index_at_long_wavelengths": 2.56, "electronic_permittivity": 6.54, "refractive_index_at_589_nm": 2.81, "refractive_index_at_589_nm_by_polarisation": {"along c": 2.78, "along b": 2.81, "perpendicular to the bc plane": 2.83}, "birefringence_at_long_wavelengths": 0.027, "birefringence_at_589_nm": 0.05, "abbe_number": null, "onset_of_direct_absorption_at_1_per_μm_eV": 2.22, "onset_above_band_gap_eV": 0.85, "onset_of_direct_absorption_at_10_per_μm_eV": 3.18, "direct_absorption_at_589_nm_per_μm": 0.73, "efficiency_of_an_ideal_solar_cell_0.5_μm_thick_by_direct_absorption_percent": 14.4}, "ground_state": {"method": "r²SCAN+rVV10", "program": "dft", "energy_above_hull_meV_per_atom": 26, "magnetic_order": "none"}, "notes_on_the_results": {"notes": ["Every transition is moved up by 0.33 eV, which makes the least direct gap 1.37 eV, as in HSE06. That is also its band gap.", "The transition across r²SCAN+rVV10's least direct gap, at Γ, is weak: its Kane energy 2|p|²/m is 0.11 eV, as a mean over polarisations. The first transition at that point whose mean Kane energy is 1 eV or more lies 1.65 eV higher.", "Direct absorption that is under 1 per μm, but can still matter in a thick piece, begins at the least direct gap of 1.37 eV.", "Some polarisation reaches 1 per μm at 2.03 eV, and at 2.38 eV all of them do, a spread of 0.34 eV. The first polarisation lies at 3° from a and the last perpendicular to the ab plane, 88° apart.", "Up to 8 eV, the mean ε₂, smoothed by 0.1 eV, has a peak of 13 at 4.9 eV.", "Light of 589 nm lies above the direct gap, so the index there is the real part of a complex one, which we haven't tested and which can change fast with the wavelength. The mean index rises by 0.2018 from 656 to 486 nm, for an Abbe number of 9.0, which doesn't count, since the crystal absorbs at or near those wavelengths.", "Sunlight (AM1.5G) offers 34.1 mA/cm² above the band gap of 1.37 eV, of which a film 500 nm thick on a mirror, with no reflection at its front, absorbs 14.9. With only the radiative loss of a perfect absorber with that gap, a film's efficiency would be 14.4%.", "Spin–orbit coupling, which is left out, narrows the least direct gap by 0.09 eV, and may move the onsets by as much."]}, "run_times": {"this_property": ["HSE06 single point with band energies (22 atoms, 18 k-points, bands at 4 k-points): 46 s on 32 vCPUs (AMD EPYC).", "r²SCAN+rVV10 single point with independent-particle optics (22 atoms, 24 k-points, 261 bands, k·p interpolation between the k-points): 68 s on 16 vCPUs (AMD EPYC).", "r²SCAN+rVV10 single point with independent-particle optics (22 atoms, 24 k-points, 1 k-point for the optics, 36 empty bands): 45 s on 16 vCPUs (AMD EPYC).", "Together these used 55 vCPU-minutes."]}}